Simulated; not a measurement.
{"formula": "Tb3CuSnS7", "space_group": "P6_3", "property": "point defect", "of": {"defect": "Cu on Tb's site"}, "method": {"name": "HSE06 supercell at one k-point, with the atoms held where r²SCAN left them after a search in PBEsol, and corrected for its size", "program": "VASP 6.6.1, with our DFT code for the band gap and the permittivities, and pydefect 0.10.1 for the correction"}, "notes": ["Charges from 0 to −4 were calculated, in a supercell of 48 atoms whose images lie 9.8 Å apart. There, at one mean-value k-point, away from Γ, VASP relaxed 17 defect structures with PBEsol, and then, with r²SCAN, the best at each charge that the defect held. A relaxation stops, often at its first step in the second functional, once it is predicted to gain under 4 meV more in the first or 8 meV in the second, and that gain is counted. One that runs out of steps may have up to 50 meV left. The size correction (after Kumagai and Oba) uses a static permittivity of 14.5 to 15.6 by axis.", "Only the nearest neighbours are listed, so longer bonds may be left out.", "The remaining notes are on the crystal's structure and ground state.", "Tb is calculated as trivalent, with its 4f electrons held in the core, so their moment and levels are left out. Its PAW file is pslibrary's, regenerated with an added f projector that was set by agreement with VASP.", "r²SCAN puts Cu's and Ag's filled d levels too high, so such a compound's gap is typically 0.6 to 1.1 eV too narrow, and can close.", "The ground state's values with spin–orbit coupling are our DFT code's without it, plus the changes that VASP finds in r²SCAN, since our DFT code can't add it with our PAW files that hold 4f electrons in the core."], "caution": "Some of these results are doubtful; see the notes after them.", "values": {"host_band_gap_eV": 2.56, "stable_charges": [0, -1, -2, -4], "further_charges_may_be_stable": true, "transition_levels": [{"charges": "0/-1", "above_valence_band_eV": 0.38, "below_conduction_band_eV": 2.18}, {"charges": "-1/-2", "above_valence_band_eV": 1.13, "below_conduction_band_eV": 1.43}, {"charges": "-2/-4", "above_valence_band_eV": 2.44, "below_conduction_band_eV": 0.13}]}, "structure": {"cell": {"a": 9.756, "c": 6.251}, "sites": [["Tb", "6c", 0.1522, 0.3601, 0], ["Cu", "2a", 0, 0, 0.1122], ["Sn", "2b", "1/3", "2/3", 0.4342], ["S", "2b", "1/3", "2/3", 0.815], ["S", "6c", 0.0829, 0.5615, 0.2555], ["S", "6c", 0.1152, 0.2604, 0.5802]], "relaxed_in": "r²SCAN", "starting_structure": "a calculated one from the Materials Project"}, "ground_state": {"method": "r²SCAN", "program": "our DFT code", "energy_above_hull_meV_per_atom": 1, "magnetic_order_without_4f_moments": "none"}, "notes_on_the_results": {"notes": ["VASP then ran HSE06 on five of the defect's structures and on the perfect cell, with the atoms held. Those are the states that were stable in r²SCAN or might become so, with any other spin that lay lowest in PBEsol but that neither of the two could hold, and the hybrid hasn't tested any other charge. The valence-band top is the perfect cell's highest level, moved by r²SCAN's step from its k-point to the true top, and the gap of 2.6 eV is HSE06's by our DFT code. These values leave out spin–orbit coupling, which hardly changes the ground state's gap. The 4f electrons of Tb are held in the core, so any band edge, level or trapping that they would bring is left out.", "As the Fermi level rises through the gap, the defect's charge goes from 0 to −1, then −2, then −4. (0/−1) lies 0.38 eV above the valence-band top and 2.18 eV below the conduction-band bottom. (−1/−2) lies 1.13 eV above the valence-band top and 1.43 eV below the conduction-band bottom. (−2/−4) lies 2.44 eV above the valence-band top and 0.13 eV below the conduction-band bottom. It takes more than one electron at once (negative U), and there the charge −3 lies 0.25 eV higher. No positive state was found to be stable in the gap.", "Counting from the valence-band top, the study from r²SCAN's energies, in the same gap, has (0/−1) at 0.73 eV; (−1/−2) at 1.28 eV; (−2/−4) at 2.41 eV.", "At a charge of −2, it has 3 S at 2.17 to 2.55 Å and 1 Cu at 2.70 Å, where Tb had 7 S at 2.73 to 3.15 Å and 1 Cu at 3.13 Å (of which 4 S are now 3.54 to 4.67 Å away), and lies 1.6 Å off the site. At a charge of −1, with one unpaired electron and 52% of the atoms' spin on one Cu, it has 5 S at 2.42 to 2.46 Å, where Tb had 7 S at 2.73 to 3.15 Å and 1 Cu at 3.13 Å (of which 1 Cu is now 3.51 Å away and 2 S are now 3.81 to 4.09 Å away), and lies 0.9 Å off the site. At a charge of −4, it has 4 S at 2.30 to 2.38 Å, where Tb had 7 S at 2.73 to 3.15 Å and 1 Cu at 3.13 Å (of which 1 Cu is now 4.04 Å away and 4 S are now 3.35 to 4.25 Å away), and lies 1.6 Å off the site. At a charge of 0, it has 5 S at 2.36 to 2.52 Å, where Tb had 7 S at 2.73 to 3.15 Å and 1 Cu at 3.13 Å (of which 1 Cu is now 3.50 Å away and 2 S are now 3.77 to 4.04 Å away), and lies 0.8 Å off the site.", "Where Cu has a partly filled d or f shell, its levels are less sure, since its structures and spins come from semilocal functionals, and a hybrid too can misplace such a shell. No run was made at a positive charge, since the search stops where PBEsol shows no level of the defect's own for more holes, so such a state isn't ruled out. That near the conduction-band bottom, and at so high a charge, (−2/−4) may not lie in the gap at all, given the error of the correction for the cell's size. Not every starting structure settled in the search for a distortion that traps a hole at a charge of −4, so a lower state at a charge of −3 may have been missed.", "In the study in r²SCAN, the last electron at a charge of −4 is bound hardly more deeply, if at all, than one that traps itself in the perfect crystal, which gains perhaps 0.28 eV with its self-interaction avoided. So it may belong or pass to the host, and that charge may not be stable. HSE06 often makes so wide a gap too narrow, by a few tenths of an eV or, in the widest, by over 2 eV, so levels may lie further from one edge or both than is given, and one just inside the true gap may be missed."], "on_the_method": {"known_error": "This sort of defect wasn't checked systematically, but donors' levels deeper than 0.1 eV were 0.3 eV from measured ones on average, and anion vacancies' 0.5 eV."}}, "run_times": {"this_property": ["Our DFT code, r²SCAN single point (24 atoms, 36 k-points): 23 s on 4 vCPUs (AMD EPYC).", "Our DFT code, HSE06 single point with band energies (24 atoms, 36 k-points, bands at 1 k-point): 4.8 min on 16 vCPUs (AMD EPYC).", "Our DFT code, r²SCAN single point with band energies (24 atoms, 45 k-points, bands at 4 k-points): 35 s on 4 vCPUs (AMD EPYC).", "Our DFT code, r²SCAN DFPT Γ-point phonons, permittivity and Born charges with their ground state (24 atoms, 45 k-points, 288-point k-mesh for the field's response in a reduced basis): 32 min on 16 vCPUs (AMD EPYC).", "pydefect, finite-size charge corrections, 22 runs: 2 to 3 s each on 4 vCPUs (Intel Xeon), summing to 45 s.", "Its runs, timed or not, include those on the perfect crystal, and the semilocal search for the defect's structures."]}}